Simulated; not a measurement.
{"formula": "Rb2HgNp2Se6", "space_group": "C2/m", "property": "a calculation that gave no result", "of": {"calculation": "an absorption spectrum", "settings": {"gap": "HSE06", "wavelength": 589, "thickness": 500}}, "method": {"name": "an absorption spectrum, for the crystal as relaxed in r²SCAN+rVV10", "program": "dft"}, "notes": ["The remaining notes are on the crystal's structure and ground state.", "A partly filled 5f shell has several states in r²SCAN, and a calculation can end in one that is up to 0.1 eV per atom above the lowest, with another gap and another ranking of the magnetic orders.", "The ground state's moments on neptunium are the spins alone, without the orbital moments that spin–orbit coupling brings. The real moments on neptunium, and their order, may be quite different, or they may vanish.", "With moments on an open 5f shell, the gap in r²SCAN+rVV10 was typically one to two thirds of HSE06's in our tests, both without spin–orbit coupling, which may narrow them.", "r²SCAN+rVV10 can choose the wrong magnetic order, or give one to a crystal that really has none."], "caution": "The crystal's structure or ground state is in some doubt; see the notes after the results.", "structure": {"cell": {"a": 7.048, "b": 13.136, "c": 8.291, "beta": 104.6}, "sites": [["Rb", "4g", 0, 0.1513, 0], ["Hg", "2c", 0, 0, 0.5], ["Np", "4h", 0, 0.3323, 0.5], ["Se", "4i", 0.2567, 0, 0.3268], ["Se", "8j", 0.2445, 0.1873, 0.7024]], "relaxed_in": "r²SCAN+rVV10", "starting_structure": "a calculated one from the Alexandria database"}, "ground_state": {"method": "r²SCAN+rVV10", "program": "dft", "energy_above_hull_meV_per_atom": 74, "magnetic_order": "antiferromagnetic"}, "notes_on_the_results": {"notes": ["It stopped with an error.", "The remaining notes are on the crystal's structure and ground state.", "Against the structure on which the magnetic orders were first compared, the lowest one's relaxation strains the crystal by up to 2.2%."]}, "run_times": {"this_calculation": ["r²SCAN+rVV10 single point with independent-particle optics, stopped by an error (22 atoms, 75 k-points, 175 empty bands, spin-polarised): 14 min on 32 vCPUs (Intel Xeon).", "r²SCAN+rVV10 single point with independent-particle optics (22 atoms, 75 k-points, 1 k-point for the optics, 85 empty bands, spin-polarised): 10 min on 16 vCPUs (Intel Xeon).", "Together these used 10 vCPU-hours."]}}